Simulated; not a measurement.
{"series": "On surfaces of ZnF₂, a metal atom takes 2 Cl in exchange for the surface's halide", "what_changes": "the face or the site", "about": "These values are gathered from the members' own records, and the series may have further members that aren't given here. A pair of members is compared in the methods that have both. The methods disagree on it if two put it in opposite orders, each by more than any stated margin, and it's otherwise too close to tell if one is within that margin. Signs are counted likewise. A percentage is null where the mean size is within the margin. Agreement between methods doesn't show that they're right.", "quantities": [{"quantity": "the energy to take up the last ligand from its acid, in eV", "methods_and_checks": ["A model of a step in thermal atomic layer etching. Materials and reagents are varied systematically, so this pair needn't be a known or workable etch. Each value is the energy of its equation's right side less the left, so a large positive one is a very unfavourable step. What isn't in square brackets is a gas. Each gas is the one written molecule, though some would condense or form dimers, as those of Al and Ga do strongly. Plane-wave PAW DFT, with no zero-point terms. Learned potentials proposed the structures, r²SCAN+rVV10 converged them, and any other method is a single point on those. RPBE has no dispersion term, so can put a state that dispersion binds, as it does a large adsorbed molecule, far too high. This sort missed our check against the temperatures at which chlorosilanes and TiCl₄ begin to etch fluoride powders, which tests only an order. Over 17 cases, the energy of an atom's whole removal from one flat face in r²SCAN+rVV10 put 28 of 38 like pairs (74%) in the measured order, where the mark was 75% and chance gives 50%. Those cases rest on seven slabs, and no other ligand or sort of surface was tested. With two or more ligands on the atom, one search alone can miss a far lower form. "], "members": [{"member": "ZnF₂(101)", "note": "[Zn with 1 Cl] + HCl → [Zn with 2 Cl] + HF.", "r²SCAN+rVV10": -0.27, "HSE06-D3(BJ)": -0.38, "rev-vdW-DF2": -0.29, "RPBE": -0.13, "ωB97M-V": -0.29}, {"member": "ZnF₂(110)", "note": "[Zn with 1 Cl] + HCl → [Zn with 2 Cl] + HF.", "r²SCAN+rVV10": -0.3, "HSE06-D3(BJ)": -0.38, "rev-vdW-DF2": -0.26, "RPBE": 0.03, "ωB97M-V": -0.27}, {"member": "ZnF₂(110) with one added ZnF₂ unit", "note": "[Zn with 1 Cl] + HCl → [Zn with 2 Cl] + HF.", "r²SCAN+rVV10": -0.32, "HSE06-D3(BJ)": -0.45, "rev-vdW-DF2": -0.34, "RPBE": -0.22, "ωB97M-V": -0.34}], "agreement": {"margin": 0.03, "all methods but RPBE": {"on_each_member's_sign": {"agree": 3, "disagree": 0}, "on_each_pair's_order": {"agree": 1, "disagree": 0, "too_close_to_tell": 2}}, "all methods": {"on_each_member's_sign": {"agree": 2, "disagree": 0, "too_close_to_tell": 1}, "on_each_pair's_order": {"agree": 1, "disagree": 0, "too_close_to_tell": 2}}, "HSE06-D3(BJ) against r²SCAN+rVV10": {"on_each_member's_sign": {"agree": 3, "disagree": 0}, "on_each_pair's_order": {"agree": 1, "disagree": 0, "too_close_to_tell": 2}, "mean_difference": -0.107, "mean_absolute_difference_as_percent_of_the_mean_size": 36.0, "mean_absolute_difference_in_changes_between_members_as_percent_of_their_mean_size": 100.0}, "rev-vdW-DF2 against r²SCAN+rVV10": {"on_each_member's_sign": {"agree": 3, "disagree": 0}, "on_each_pair's_order": {"agree": 1, "disagree": 0, "too_close_to_tell": 2}, "mean_difference": 0.0, "mean_absolute_difference_as_percent_of_the_mean_size": 9.0, "mean_absolute_difference_in_changes_between_members_as_percent_of_their_mean_size": 120.0}, "ωB97M-V against r²SCAN+rVV10": {"on_each_member's_sign": {"agree": 3, "disagree": 0}, "on_each_pair's_order": {"agree": 1, "disagree": 0, "too_close_to_tell": 2}, "mean_difference": -0.00333, "mean_absolute_difference_as_percent_of_the_mean_size": 7.9, "mean_absolute_difference_in_changes_between_members_as_percent_of_their_mean_size": 100.0}, "RPBE against r²SCAN+rVV10": {"on_each_member's_sign": {"agree": 2, "disagree": 0, "too_close_to_tell": 1}, "on_each_pair's_order": {"agree": 1, "disagree": 0, "too_close_to_tell": 2}, "mean_difference": 0.19, "mean_absolute_difference_as_percent_of_the_mean_size": 64.0, "mean_absolute_difference_in_changes_between_members_as_percent_of_their_mean_size": 460.0}}}, {"quantity": "the energy for the atom to leave with its ligands, in eV", "methods_and_checks": ["A model of a step in thermal atomic layer etching. Materials and reagents are varied systematically, so this pair needn't be a known or workable etch. Each value is the energy of its equation's right side less the left, so a large positive one is a very unfavourable step. What isn't in square brackets is a gas. Each gas is the one written molecule, though some would condense or form dimers, as those of Al and Ga do strongly. Plane-wave PAW DFT, with no zero-point terms. Learned potentials proposed the structures, r²SCAN+rVV10 converged them, and any other method is a single point on those. RPBE has no dispersion term, so can put a state that dispersion binds, as it does a large adsorbed molecule, far too high. This sort missed our check against the temperatures at which chlorosilanes and TiCl₄ begin to etch fluoride powders, which tests only an order. Over 17 cases, the energy of an atom's whole removal from one flat face in r²SCAN+rVV10 put 28 of 38 like pairs (74%) in the measured order, where the mark was 75% and chance gives 50%. Those cases rest on seven slabs, and no other ligand or sort of surface was tested. With two or more ligands on the atom, one search alone can miss a far lower form. "], "members": [{"member": "ZnF₂(101)", "note": "[Zn with 2 Cl] → [vacancy] + ZnCl₂.", "r²SCAN+rVV10": 3.08, "HSE06-D3(BJ)": 2.91, "rev-vdW-DF2": 2.46, "RPBE": 1.2, "ωB97M-V": 2.93}, {"member": "ZnF₂(110)", "note": "[Zn with 2 Cl] → [vacancy] + ZnCl₂. In r²SCAN+rVV10 the vacancy can heal by 0.7 eV.", "r²SCAN+rVV10": 3.27, "HSE06-D3(BJ)": 2.82, "rev-vdW-DF2": 2.43, "RPBE": 0.66, "ωB97M-V": 3.06}, {"member": "ZnF₂(110) with one added ZnF₂ unit", "note": "[Zn with 2 Cl] → [vacancy] + ZnCl₂.", "r²SCAN+rVV10": 1.98, "HSE06-D3(BJ)": 1.68, "rev-vdW-DF2": 1.35, "RPBE": 0.06, "ωB97M-V": 1.82}], "agreement": {"margin": 0.03, "all methods but RPBE": {"on_each_member's_sign": {"agree": 3, "disagree": 0}, "on_each_pair's_order": {"agree": 2, "disagree": 1}}, "all methods": {"on_each_member's_sign": {"agree": 3, "disagree": 0}, "on_each_pair's_order": {"agree": 2, "disagree": 1}}, "HSE06-D3(BJ) against r²SCAN+rVV10": {"on_each_member's_sign": {"agree": 3, "disagree": 0}, "on_each_pair's_order": {"agree": 2, "disagree": 1}, "mean_difference": -0.307, "mean_absolute_difference_as_percent_of_the_mean_size": 11.0, "mean_absolute_difference_in_changes_between_members_as_percent_of_their_mean_size": 21.7}, "rev-vdW-DF2 against r²SCAN+rVV10": {"on_each_member's_sign": {"agree": 3, "disagree": 0}, "on_each_pair's_order": {"agree": 2, "disagree": 0, "too_close_to_tell": 1}, "mean_difference": -0.697, "mean_absolute_difference_as_percent_of_the_mean_size": 25.1, "mean_absolute_difference_in_changes_between_members_as_percent_of_their_mean_size": 17.1}, "ωB97M-V against r²SCAN+rVV10": {"on_each_member's_sign": {"agree": 3, "disagree": 0}, "on_each_pair's_order": {"agree": 3, "disagree": 0}, "mean_difference": -0.173, "mean_absolute_difference_as_percent_of_the_mean_size": 6.2, "mean_absolute_difference_in_changes_between_members_as_percent_of_their_mean_size": 4.7}, "RPBE against r²SCAN+rVV10": {"on_each_member's_sign": {"agree": 3, "disagree": 0}, "on_each_pair's_order": {"agree": 2, "disagree": 1}, "mean_difference": -2.14, "mean_absolute_difference_as_percent_of_the_mean_size": 77.0, "mean_absolute_difference_in_changes_between_members_as_percent_of_their_mean_size": 56.6}}}, {"quantity": "the energy of the whole removal from this site, in eV", "methods_and_checks": ["A model of a step in thermal atomic layer etching. Materials and reagents are varied systematically, so this pair needn't be a known or workable etch. Each value is the energy of its equation's right side less the left, so a large positive one is a very unfavourable step. What isn't in square brackets is a gas. Each gas is the one written molecule, though some would condense or form dimers, as those of Al and Ga do strongly. Plane-wave PAW DFT, with no zero-point terms. Learned potentials proposed the structures, r²SCAN+rVV10 converged them, and any other method is a single point on those. RPBE has no dispersion term, so can put a state that dispersion binds, as it does a large adsorbed molecule, far too high. This sort missed our check against the temperatures at which chlorosilanes and TiCl₄ begin to etch fluoride powders, which tests only an order. Over 17 cases, the energy of an atom's whole removal from one flat face in r²SCAN+rVV10 put 28 of 38 like pairs (74%) in the measured order, where the mark was 75% and chance gives 50%. Those cases rest on seven slabs, and no other ligand or sort of surface was tested. With two or more ligands on the atom, one search alone can miss a far lower form. "], "members": [{"member": "ZnF₂(101)", "note": "[surface] + 2 HCl → [vacancy] + ZnCl₂ + 2 HF.", "r²SCAN+rVV10": 2.41, "HSE06-D3(BJ)": 2.03, "rev-vdW-DF2": 1.78, "RPBE": 0.84, "ωB97M-V": 2.25}, {"member": "ZnF₂(110)", "note": "[surface] + 2 HCl → [vacancy] + ZnCl₂ + 2 HF. In r²SCAN+rVV10 the vacancy can heal by 0.7 eV.", "r²SCAN+rVV10": 2.72, "HSE06-D3(BJ)": 2.14, "rev-vdW-DF2": 1.88, "RPBE": 0.61, "ωB97M-V": 2.5}, {"member": "ZnF₂(110) with one added ZnF₂ unit", "note": "[surface] + 2 HCl → [vacancy] + ZnCl₂ + 2 HF.", "r²SCAN+rVV10": 1.25, "HSE06-D3(BJ)": 0.7, "rev-vdW-DF2": 0.57, "RPBE": -0.5, "ωB97M-V": 1.05}], "agreement": {"margin": 0.03, "all methods but RPBE": {"on_each_member's_sign": {"agree": 3, "disagree": 0}, "on_each_pair's_order": {"agree": 3, "disagree": 0}}, "all methods": {"on_each_member's_sign": {"agree": 2, "disagree": 1}, "on_each_pair's_order": {"agree": 2, "disagree": 1}}, "HSE06-D3(BJ) against r²SCAN+rVV10": {"on_each_member's_sign": {"agree": 3, "disagree": 0}, "on_each_pair's_order": {"agree": 3, "disagree": 0}, "mean_difference": -0.503, "mean_absolute_difference_as_percent_of_the_mean_size": 23.7, "mean_absolute_difference_in_changes_between_members_as_percent_of_their_mean_size": 13.6}, "rev-vdW-DF2 against r²SCAN+rVV10": {"on_each_member's_sign": {"agree": 3, "disagree": 0}, "on_each_pair's_order": {"agree": 3, "disagree": 0}, "mean_difference": -0.717, "mean_absolute_difference_as_percent_of_the_mean_size": 33.7, "mean_absolute_difference_in_changes_between_members_as_percent_of_their_mean_size": 14.3}, "ωB97M-V against r²SCAN+rVV10": {"on_each_member's_sign": {"agree": 3, "disagree": 0}, "on_each_pair's_order": {"agree": 3, "disagree": 0}, "mean_difference": -0.193, "mean_absolute_difference_as_percent_of_the_mean_size": 9.1, "mean_absolute_difference_in_changes_between_members_as_percent_of_their_mean_size": 4.1}, "RPBE against r²SCAN+rVV10": {"on_each_member's_sign": {"agree": 2, "disagree": 1}, "on_each_pair's_order": {"agree": 2, "disagree": 1}, "mean_difference": -1.81, "mean_absolute_difference_as_percent_of_the_mean_size": 85.1, "mean_absolute_difference_in_changes_between_members_as_percent_of_their_mean_size": 36.7}}}, {"quantity": "the energy to take up the last ligand from another reagent, in eV", "methods_and_checks": ["A model of a step in thermal atomic layer etching. Materials and reagents are varied systematically, so this pair needn't be a known or workable etch. Each value is the energy of its equation's right side less the left, so a large positive one is a very unfavourable step. What isn't in square brackets is a gas. Each gas is the one written molecule, though some would condense or form dimers, as those of Al and Ga do strongly. Plane-wave PAW DFT, with no zero-point terms. Learned potentials proposed the structures, r²SCAN+rVV10 converged them, and any other method is a single point on those. RPBE has no dispersion term, so can put a state that dispersion binds, as it does a large adsorbed molecule, far too high. This sort missed our check against the temperatures at which chlorosilanes and TiCl₄ begin to etch fluoride powders, which tests only an order. Over 17 cases, the energy of an atom's whole removal from one flat face in r²SCAN+rVV10 put 28 of 38 like pairs (74%) in the measured order, where the mark was 75% and chance gives 50%. Those cases rest on seven slabs, and no other ligand or sort of surface was tested. With two or more ligands on the atom, one search alone can miss a far lower form. "], "members": [{"member": "ZnF₂(101)", "note": "[Zn with 1 Cl] + SiCl₄ → [Zn with 2 Cl] + SiFCl₃.", "r²SCAN+rVV10": -0.81, "HSE06-D3(BJ)": -0.82, "rev-vdW-DF2": -0.77, "RPBE": -0.59, "ωB97M-V": -0.81}, {"member": "ZnF₂(110)", "note": "[Zn with 1 Cl] + SiCl₄ → [Zn with 2 Cl] + SiFCl₃.", "r²SCAN+rVV10": -0.85, "HSE06-D3(BJ)": -0.82, "rev-vdW-DF2": -0.74, "RPBE": -0.43, "ωB97M-V": -0.79}, {"member": "ZnF₂(110) with one added ZnF₂ unit", "note": "[Zn with 1 Cl] + SiCl₄ → [Zn with 2 Cl] + SiFCl₃.", "r²SCAN+rVV10": -0.86, "HSE06-D3(BJ)": -0.88, "rev-vdW-DF2": -0.82, "RPBE": -0.68, "ωB97M-V": -0.86}], "agreement": {"margin": 0.03, "all methods but RPBE": {"on_each_member's_sign": {"agree": 3, "disagree": 0}, "on_each_pair's_order": {"agree": 1, "disagree": 0, "too_close_to_tell": 2}}, "all methods": {"on_each_member's_sign": {"agree": 3, "disagree": 0}, "on_each_pair's_order": {"agree": 1, "disagree": 1, "too_close_to_tell": 1}}, "HSE06-D3(BJ) against r²SCAN+rVV10": {"on_each_member's_sign": {"agree": 3, "disagree": 0}, "on_each_pair's_order": {"agree": 1, "disagree": 0, "too_close_to_tell": 2}, "mean_difference": 0.0, "mean_absolute_difference_as_percent_of_the_mean_size": 2.4, "mean_absolute_difference_in_changes_between_members_as_percent_of_their_mean_size": 100.0}, "rev-vdW-DF2 against r²SCAN+rVV10": {"on_each_member's_sign": {"agree": 3, "disagree": 0}, "on_each_pair's_order": {"agree": 1, "disagree": 0, "too_close_to_tell": 2}, "mean_difference": 0.0633, "mean_absolute_difference_as_percent_of_the_mean_size": 7.5, "mean_absolute_difference_in_changes_between_members_as_percent_of_their_mean_size": 140.0}, "ωB97M-V against r²SCAN+rVV10": {"on_each_member's_sign": {"agree": 3, "disagree": 0}, "on_each_pair's_order": {"agree": 1, "disagree": 0, "too_close_to_tell": 2}, "mean_difference": 0.02, "mean_absolute_difference_as_percent_of_the_mean_size": 2.4, "mean_absolute_difference_in_changes_between_members_as_percent_of_their_mean_size": 120.0}, "RPBE against r²SCAN+rVV10": {"on_each_member's_sign": {"agree": 3, "disagree": 0}, "on_each_pair's_order": {"agree": 1, "disagree": 1, "too_close_to_tell": 1}, "mean_difference": 0.273, "mean_absolute_difference_as_percent_of_the_mean_size": 32.5, "mean_absolute_difference_in_changes_between_members_as_percent_of_their_mean_size": 480.0}}}, {"quantity": "the energy of the whole removal from this site by that reagent, in eV", "methods_and_checks": ["A model of a step in thermal atomic layer etching. Materials and reagents are varied systematically, so this pair needn't be a known or workable etch. Each value is the energy of its equation's right side less the left, so a large positive one is a very unfavourable step. What isn't in square brackets is a gas. Each gas is the one written molecule, though some would condense or form dimers, as those of Al and Ga do strongly. Plane-wave PAW DFT, with no zero-point terms. Learned potentials proposed the structures, r²SCAN+rVV10 converged them, and any other method is a single point on those. RPBE has no dispersion term, so can put a state that dispersion binds, as it does a large adsorbed molecule, far too high. This sort missed our check against the temperatures at which chlorosilanes and TiCl₄ begin to etch fluoride powders, which tests only an order. Over 17 cases, the energy of an atom's whole removal from one flat face in r²SCAN+rVV10 put 28 of 38 like pairs (74%) in the measured order, where the mark was 75% and chance gives 50%. Those cases rest on seven slabs, and no other ligand or sort of surface was tested. With two or more ligands on the atom, one search alone can miss a far lower form. "], "members": [{"member": "ZnF₂(101)", "note": "[surface] + 2 SiCl₄ → [vacancy] + ZnCl₂ + 2 SiFCl₃.", "r²SCAN+rVV10": 1.32, "HSE06-D3(BJ)": 1.17, "rev-vdW-DF2": 0.82, "RPBE": -0.09, "ωB97M-V": 1.21}, {"member": "ZnF₂(110)", "note": "[surface] + 2 SiCl₄ → [vacancy] + ZnCl₂ + 2 SiFCl₃. In r²SCAN+rVV10 the vacancy can heal by 0.7 eV.", "r²SCAN+rVV10": 1.63, "HSE06-D3(BJ)": 1.27, "rev-vdW-DF2": 0.92, "RPBE": -0.32, "ωB97M-V": 1.46}, {"member": "ZnF₂(110) with one added ZnF₂ unit", "note": "[surface] + 2 SiCl₄ → [vacancy] + ZnCl₂ + 2 SiFCl₃.", "r²SCAN+rVV10": 0.16, "HSE06-D3(BJ)": -0.16, "rev-vdW-DF2": -0.38, "RPBE": -1.42, "ωB97M-V": 0.01}], "agreement": {"margin": 0.03, "all methods but RPBE": {"on_each_member's_sign": {"agree": 2, "disagree": 1}, "on_each_pair's_order": {"agree": 3, "disagree": 0}}, "all methods": {"on_each_member's_sign": {"agree": 0, "disagree": 3}, "on_each_pair's_order": {"agree": 2, "disagree": 1}}, "HSE06-D3(BJ) against r²SCAN+rVV10": {"on_each_member's_sign": {"agree": 2, "disagree": 1}, "on_each_pair's_order": {"agree": 3, "disagree": 0}, "mean_difference": -0.277, "mean_absolute_difference_as_percent_of_the_mean_size": 26.7, "mean_absolute_difference_in_changes_between_members_as_percent_of_their_mean_size": 14.3}, "rev-vdW-DF2 against r²SCAN+rVV10": {"on_each_member's_sign": {"agree": 2, "disagree": 1}, "on_each_pair's_order": {"agree": 3, "disagree": 0}, "mean_difference": -0.583, "mean_absolute_difference_as_percent_of_the_mean_size": 56.3, "mean_absolute_difference_in_changes_between_members_as_percent_of_their_mean_size": 14.3}, "ωB97M-V against r²SCAN+rVV10": {"on_each_member's_sign": {"agree": 2, "disagree": 0, "too_close_to_tell": 1}, "on_each_pair's_order": {"agree": 3, "disagree": 0}, "mean_difference": -0.143, "mean_absolute_difference_as_percent_of_the_mean_size": 13.8, "mean_absolute_difference_in_changes_between_members_as_percent_of_their_mean_size": 4.1}, "RPBE against r²SCAN+rVV10": {"on_each_member's_sign": {"agree": 0, "disagree": 3}, "on_each_pair's_order": {"agree": 2, "disagree": 1}, "mean_difference": -1.65, "mean_absolute_difference_as_percent_of_the_mean_size": 158.8, "mean_absolute_difference_in_changes_between_members_as_percent_of_their_mean_size": 36.7}}}]}